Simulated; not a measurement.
{"formula": "Ba2TeSe2", "space_group": "I4/mmm", "property": "point defect", "of": {"defect": "Ba vacancy"}, "method": {"name": "HSE06 supercell at one k-point, with the atoms held where r²SCAN+rVV10 left them after a search in PBEsol, and corrected for its size", "program": "VASP 6.6.1, with our DFT code for the band gap and the permittivities, and pydefect 0.10.1 for the correction"}, "notes": ["Charges from +2 to −2 were calculated, in a supercell of 50 atoms whose images lie 11.0 Å apart. There, at one mean-value k-point, away from Γ, VASP relaxed eleven defect structures with PBEsol, and then, with r²SCAN+rVV10, the best at each charge that the defect held. A relaxation stops, often at its first step in the second functional, once it is predicted to gain under 4 meV more in the first or 8 meV in the second, and that gain is counted. One that runs out of steps may have up to 50 meV left. The size correction (after Kumagai and Oba) uses a static permittivity of 12 to 27 by axis.", "Each charge's spin was chosen at a k-point that splits degenerate levels, and in PBEsol unless another came close there, so a higher one may be the true one.", "The remaining notes are on the crystal's structure and ground state.", "The gap in r²SCAN+rVV10 is typically 20 to 30% too narrow, by our tests."], "caution": "Some of these results are doubtful; see the notes after them.", "structure": {"cell": {"a": 4.527, "c": 16.624}, "sites": [["Ba", "4e", 0, 0, 0.3676], ["Te", "2a", 0, 0, 0], ["Se", "4e", 0, 0, 0.1709]], "relaxed_in": "r²SCAN+rVV10", "starting_structure": "a calculated one from the Alexandria database"}, "values": {"host_band_gap_eV": 1.97, "stable_charges": null, "transition_levels": [{"charges": "0/-2", "above_valence_band_eV": null, "below_conduction_band_eV": null}]}, "ground_state": {"method": "r²SCAN+rVV10", "program": "our DFT code", "energy_above_hull_meV_per_atom": 30, "magnetic_order": "none"}, "notes_on_the_results": {"notes": ["VASP then ran HSE06 on two of the defect's structures and on the perfect cell, with the atoms held. Those are the states that were stable in r²SCAN or might become so, and the hybrid hasn't tested any other charge. The valence-band top is the perfect cell's highest level, moved by r²SCAN's step from its k-point to the true top, and the gap of 2.0 eV is HSE06's by our DFT code. These values leave out spin–orbit coupling, which narrows the ground state's gap by 0.09 eV.", "As the Fermi level rises through the gap, the defect's charge seems to go from 0 to −2. (0/−2) isn't settled: at a charge of −1, its hole might trap itself in so polar a crystal, and no distortion that would trap it was calculated. The charge of 0 may not be stable at all, since the state at a charge of −1 may lie lower. No positive state was found to be stable in the gap.", "Counting from the valence-band top, the study from r²SCAN+rVV10's energies, in the same gap, has (0/−2) unsettled at 0.21 eV. Not all of that study's levels are settled.", "At a charge of 0, with two unpaired electrons and 60% of the atoms' spin on five Te and two Se, its 5 nearest Se (at first 3.27 Å away) move about 0.05 Å outwards, and its 4 nearest Te (at first 3.88 Å away) move by under 0.05 Å on average. At a charge of −2, its 5 nearest Se (at first 3.27 Å away) move about 0.1 Å outwards, and its 4 nearest Te (at first 3.88 Å away) move by under 0.05 Å on average.", "These further numbers aren't settled. By HSE06's own states, at 0 and −2, (0/−2) lies 0.20 eV above the valence-band top.", "The study in r²SCAN has these doubts, which the hybrid hasn't tested. Two or more of the vacancy's holes can bond the anions around it in many ways, and the search began from few of those. In our tests on cations' vacancies a wider one lowered some states by over 1 eV, and changed the stable charges of 25 of 38, mostly by adding a positive one low in the gap. So at the charges that hold that many holes the energy may be too high, and a stable charge or a level may be missing or wrong."], "on_the_method": {"known_error": "This sort of defect wasn't checked systematically, but donors' levels deeper than 0.1 eV were 0.3 eV from measured ones on average, and anion vacancies' 0.5 eV."}}, "run_times": {"this_property": ["Our DFT code, r²SCAN single point, 2 runs (5 atoms): 6 s (75 k-points) and 6 s (243 k-points) on 4 vCPUs (AMD EPYC).", "Our DFT code, r²SCAN single point with band energies, 3 runs (5 atoms, 75 k-points): from 7 s (bands at 16 k-points) to 11 s (bands at 56 k-points) on 4 vCPUs (AMD EPYC), summing to 25 s.", "Our DFT code, HSE06 single point with band energies (5 atoms, 75 k-points, bands at 5 k-points): 60 s on 16 vCPUs (Intel Xeon).", "Our DFT code, r²SCAN single point with band energies (5 atoms, 147 k-points, bands at 4 k-points): 6 s on 4 vCPUs (Intel Xeon).", "Our DFT code, r²SCAN DFPT Γ-point phonons, permittivity and Born charges with their ground state (5 atoms, 100 k-points, 600-point k-mesh for the density and further k-points of its own for the field's response): 98 s on 4 vCPUs (Intel Xeon).", "pydefect, finite-size charge corrections, 11 runs: 2 to 3 s each on 4 vCPUs (AMD EPYC), summing to 30 s.", "Its runs, timed or not, include those on the perfect crystal, and the semilocal search for the defect's structures."]}}